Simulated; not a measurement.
{"material": "ScSi on InGaAs₂(001)", "family": "semiconductors under one contact", "design": {"semiconductor": "InGaAs2", "face": "(001)", "contact": "ScSi"}, "name": "ScSi on InGaAs₂(001)", "semiconductor": "InGaAs2", "semiconductor_face": "(001)", "contact": "ScSi", "contact_structure": "CrB type", "contact_space_group": "Cmcm", "spin": "none, so any magnetic order is left out", "terminating_element": null, "segregated_element": null, "method": "Periodic cells of alternating semiconductor and contact, each with two interfaces and its own orientation of the contact, which takes the strain. The learned potential PET-MAD chose each cell's endings and arrangement. Our DFT code then relaxed all but the semiconductor's middle in r²SCAN (PAW, 480 eV). A barrier joins r²SCAN's Fermi level to the bulk's HSE06 band edges through the electrostatic potential in that middle, with spin–orbit coupling in the valence edge. It and the interface energy are means of the cell's two interfaces. The interface energy is against the bulk semiconductor and the strained contact, whose strain energy is the learned potential's, at the chemical potentials given, which are in the middle of any range that is left free, and against the pure element for any added atoms. That with no reservoir has each cell at the potentials that favour it least, of those that the two crystals allow with the difference between the two mixed elements held as given. A relaxation has settled once its forces are under 0.12 eV/Å and the next step promises under 0.03 eV, or once they are under 0.35 eV/Å and two steps have gained under 0.03 eV.", "check_against_measurements": {"summary": "The calculated electron barriers were compared with 84 published values, for cleanly laid metals and a few silicides on 16 semiconductors, and their difference between two semiconductors under one contact was 0.42 eV off (root mean square), or 0.38 eV without two partly finished cases. Diamond, SiC, GaN and ZnO were then set aside, as their barriers had been 0.6 to 1.2 eV off in separate checks of changing the contact, and on the other eleven it was 0.30 eV off, against 0.58 eV for predicting none, with barriers that were 0.16 eV too low on average, and nearly 0.4 eV on ZnS, ZnTe and CdTe. The difference between two contacts on one III–V crystal was worse than predicting none, and so was that between two nitrides or other such compounds on Si or Ge. On Ge, counting a later comparison, six of the seven contacts that were calculated under 0.35 eV measure 0.49 to 0.60. The ordered alloys, InAs, GaSb, AlSb, AlP, BP, BAs, BeTe, CdSe, the polar faces of CdS, compound contacts on any of these but Si and Ge, hole barriers, interface energies and the effect of changing the face are unchecked.", "properties": {"electron barrier": {"bar": "missed, with an error in a change of 0.42 eV, against a bar of 0.40 and 1.50 for predicting no change, once two partly finished cases are counted", "least_change_taken_as_resolved": "0.45 eV"}}, "failed": {"a barrier's change between two contacts on one III–V crystal": "an error in a change of 0.22 eV, against a bar of 0.40 and 0.17 for predicting no change", "a barrier's change between two nitrides or other such compounds on Si or Ge": "an error in a change of 0.36 eV, against a bar of 0.40 and 0.26 for predicting no change"}}, "notes": ["arsenic's chemical potential is against its layers as r²SCAN relaxed them, which lie much further apart than in grey arsenic", "every interface is clean and at 0 K; the search lets the outer 3 to 4 Å of each crystal mix, which for a reactive metal can take up most or all of the contact, as that may be only 11 Å thick", "the search is short and can miss the lowest arrangement, and the barriers have no image lowering or band bending", "the k-mesh is shifted to leave out the zone's centre, so states at a band's very edge aren't sampled; a negative barrier means that the Fermi level lies in the band, and its size is rough", "VASP supplied the band edges' small steps from the k-mesh to the true extrema, and the spin–orbit shift", "the two mixed elements' chemical potentials differ as the energies of formation of InAs and GaAs do, or as nearly as the contact allows", "InGaAs₂ is an ordered crystal, which stands for the alloy with equal parts"], "caution": "Some of these results are doubtful; see the notes after them.", "electron_barrier_eV": -0.4, "hole_barrier_eV": 0.92, "hse06_band_gap_eV": 0.52, "interface_energy_J_per_m2": -0.65, "interface_energy_with_no_reservoir_J_per_m2": 0.76, "values_are": "means over the cells", "cells_without_a_result": 0, "barrier_standard_error_eV": 0.21, "barrier_standard_error_is": "from the difference between a cell's two interfaces", "chemical_potentials_against_the_elements_eV": {"In": -0.36, "Ga": -0.49, "As": -0.36, "Sc": -0.89, "Si": -0.89}, "cells": [{"contact_face": "(010)", "contact_strains_percent": [1.4, -6.9], "area_angstrom2": 69.0, "formula": "As37Ga16In17Sc32Si20", "electron_barrier_eV": -0.4, "hole_barrier_eV": 0.92, "interface_energy_J_per_m2": -0.65, "rough_electron_barriers_at_the_semiconductors_upper_and_lower_faces_from_the_field_in_its_middle_eV": [-0.19, -0.61], "depth_of_the_deepest_atom_whose_bonding_differs_from_the_bulks_angstrom": 4.7, "k_mesh": [4, 4, 1], "largest_force_eV_per_angstrom": 0.098, "relaxation_settled": true, "thickest_mixed_layer_angstrom": 3.8, "contact_atoms": 52, "contact_atoms_over_3.6_angstrom_from_the_semiconductors": 30, "structure_from_the_learned_potential": {"lattice_angstrom": [[8.308, 0.0, 0.0], [0.0, 8.308, 0.0], [0.448, 0.571, 38.839]], "species": ["Si", "Si", "Si", "Si", "Si", "Sc", "Sc", "Sc", "Sc", "Sc", "Sc", "Sc", "Sc", "Sc", "Sc", "As", "As", "As", "As", "In", "In", "In", "In", "In", "Sc", "As", "As", "As", "As", "Ga", "Ga", "Ga", "Ga", "As", "As", "As", "As", "In", "In", "In", "In", "As", "As", "As", "As", "Ga", "Ga", "Ga", "Ga", "As", "As", "As", "As", "In", "In", "In", "In", "As", "As", "As", "As", "Ga", "Ga", "Ga", "Ga", "As", "As", "As", "As", "In", "In", "In", "In", "As", "As", "As", "As", "Sc", "Ga", "Ga", "Ga", "Ga", "As", "As", "As", "As", "As", "Sc", "Sc", "Sc", "Sc", "Sc", "Sc", "Sc", "Sc", "Sc", "Sc", "Si", "Si", "Si", "Si", "Si", "Si", "Si", "Si", "Si", "Si", "Sc", "Sc", "Sc", "Sc", "Sc", "Sc", "Sc", "Sc", "Sc", "Sc", "Si", "Si", "Si", "Si", "Si"], "cartesian_positions_angstrom": [[2.28, 6.272, -16.186], [0.619, 1.297, -16.155], [7.279, 4.607, -16.166], [5.592, 7.956, -16.174], [3.941, 2.944, -16.144], [-0.212, 7.109, -15.594], [6.428, 2.125, -15.547], [4.782, 5.451, -15.599], [1.459, 3.766, -15.506], [3.098, 0.456, -15.453], [2.26, 6.169, -13.411], [0.598, 1.361, -13.367], [5.696, 7.963, -13.374], [7.254, 4.677, -13.243], [3.952, 3.002, -13.329], [-0.123, 7.175, -12.947], [6.453, 2.205, -12.821], [4.741, 5.474, -12.966], [1.445, 3.814, -12.651], [3.135, 0.256, -12.082], [6.504, 6.408, -10.704], [5.77, 0.927, -10.523], [2.254, 6.267, -10.397], [1.827, 2.07, -10.392], [6.169, 4.055, -9.0], [0.109, 6.256, -8.734], [8.05, 2.096, -8.813], [4.044, 2.178, -8.787], [4.333, 6.148, -8.704], [-0.019, 0.013, -7.32], [8.446, 4.185, -7.343], [4.172, -0.0, -7.341], [4.053, 4.216, -7.185], [6.227, 8.318, -5.956], [6.272, 4.149, -5.972], [2.082, 0.009, -5.976], [2.05, 4.142, -5.877], [6.231, 6.231, -4.323], [6.231, 2.077, -4.323], [2.077, 6.231, -4.323], [2.077, 2.077, -4.323], [0.0, 6.231, -2.726], [8.308, 2.077, -2.726], [4.154, 6.231, -2.726], [4.154, 2.077, -2.726], [0.0, 0.0, -1.363], [8.308, 4.154, -1.363], [4.154, 0.0, -1.363], [4.154, 4.154, -1.363], [6.231, 8.308, 0.0], [6.231, 4.154, 0.0], [2.077, 0.0, 0.0], [2.077, 4.154, 0.0], [6.231, 6.231, 1.597], [6.231, 2.077, 1.597], [2.077, 6.231, 1.597], [2.077, 2.077, 1.597], [0.0, 6.231, 3.195], [8.308, 2.077, 3.195], [4.154, 6.231, 3.195], [4.154, 2.077, 3.195], [0.0, 0.0, 4.557], [8.308, 4.154, 4.557], [4.154, 0.0, 4.557], [4.154, 4.154, 4.557], [6.222, 8.32, 5.966], [6.217, 4.123, 5.881], [2.088, 0.011, 5.936], [2.094, 4.13, 5.99], [6.257, 6.157, 7.444], [6.202, 2.136, 7.526], [2.135, 6.265, 7.538], [2.066, 2.027, 7.606], [8.287, 6.305, 9.095], [8.224, 2.142, 9.281], [4.199, 1.978, 9.302], [4.284, 6.15, 9.322], [6.37, 8.225, 10.114], [3.173, 8.154, 10.308], [0.59, 4.307, 10.47], [3.329, 4.061, 10.533], [0.772, 0.125, 10.646], [7.693, 5.183, 12.639], [6.035, 0.228, 12.705], [2.728, 6.851, 12.781], [4.418, 3.527, 12.759], [1.078, 1.865, 12.836], [5.218, 6.023, 13.202], [1.892, 4.362, 13.181], [3.546, 1.037, 13.248], [6.906, 2.709, 13.233], [0.211, 7.671, 13.255], [6.049, 0.2, 15.43], [7.719, 5.176, 15.431], [2.731, 6.853, 15.473], [4.381, 3.532, 15.466], [1.065, 1.86, 15.493], [5.229, 6.017, 16.047], [6.875, 2.696, 16.056], [3.562, 1.036, 16.073], [1.896, 4.361, 16.07], [0.233, 7.673, 16.074], [6.882, 6.844, 17.626], [1.898, 0.199, 17.656], [0.232, 3.529, 17.637], [5.221, 1.864, 17.634], [3.56, 5.189, 17.64], [7.71, 1.032, 18.318], [2.729, 2.696, 18.331], [1.066, 6.013, 18.325], [6.051, 4.356, 18.318], [4.394, 7.68, 18.319], [6.88, 6.847, 20.414], [1.89, 0.204, 20.426], [0.243, 3.519, 20.417], [5.213, 1.866, 20.417], [3.566, 5.179, 20.42], [7.705, 1.041, 21.092], [2.731, 2.69, 21.132], [1.071, 6.003, 21.097], [6.059, 4.345, 21.099], [4.382, 7.692, 21.099]]}, "structure_relaxed_in_r2scan": {"lattice_angstrom": [[8.308, 0.0, 0.0], [0.0, 8.308, 0.0], [0.434, 0.53, 38.921]], "species": ["Si", "Si", "Si", "Si", "Si", "Sc", "Sc", "Sc", "Sc", "Sc", "Sc", "Sc", "Sc", "Sc", "Sc", "As", "As", "As", "As", "In", "In", "In", "In", "In", "Sc", "As", "As", "As", "As", "Ga", "Ga", "Ga", "Ga", "As", "As", "As", "As", "In", "In", "In", "In", "As", "As", "As", "As", "Ga", "Ga", "Ga", "Ga", "As", "As", "As", "As", "In", "In", "In", "In", "As", "As", "As", "As", "Ga", "Ga", "Ga", "Ga", "As", "As", "As", "As", "In", "In", "In", "In", "As", "As", "As", "As", "Sc", "Ga", "Ga", "Ga", "Ga", "As", "As", "As", "As", "As", "Sc", "Sc", "Sc", "Sc", "Sc", "Sc", "Sc", "Sc", "Sc", "Sc", "Si", "Si", "Si", "Si", "Si", "Si", "Si", "Si", "Si", "Si", "Sc", "Sc", "Sc", "Sc", "Sc", "Sc", "Sc", "Sc", "Sc", "Sc", "Si", "Si", "Si", "Si", "Si"], "cartesian_positions_angstrom": [[2.244, 6.292, -16.241], [0.586, 1.318, -16.202], [7.25, 4.624, -16.206], [5.559, 7.988, -16.222], [3.921, 2.969, -16.19], [-0.252, 7.129, -15.655], [6.407, 2.153, -15.589], [4.752, 5.477, -15.658], [1.422, 3.787, -15.555], [3.065, 0.479, -15.544], [2.236, 6.186, -13.48], [0.546, 1.383, -13.394], [5.673, 7.998, -13.433], [7.255, 4.685, -13.304], [3.954, 3.078, -13.411], [-0.14, 7.194, -12.99], [6.404, 2.227, -12.799], [4.729, 5.539, -12.999], [1.449, 3.809, -12.666], [3.084, 0.26, -12.098], [6.63, 6.415, -10.753], [5.607, 0.813, -10.567], [2.239, 6.228, -10.434], [1.775, 2.002, -10.381], [6.175, 4.051, -9.185], [0.129, 6.2, -8.671], [8.021, 2.089, -8.742], [4.02, 2.161, -8.776], [4.338, 6.106, -8.706], [-0.03, -0.016, -7.316], [8.436, 4.141, -7.292], [4.152, -0.035, -7.368], [4.111, 4.179, -7.18], [6.205, 8.313, -5.944], [6.288, 4.154, -5.928], [2.075, 0.006, -5.962], [2.087, 4.137, -5.865], [6.231, 6.231, -4.323], [6.231, 2.077, -4.323], [2.077, 6.231, -4.323], [2.077, 2.077, -4.323], [0.0, 6.231, -2.726], [8.308, 2.077, -2.726], [4.154, 6.231, -2.726], [4.154, 2.077, -2.726], [0.0, 0.0, -1.363], [8.308, 4.154, -1.363], [4.154, 0.0, -1.363], [4.154, 4.154, -1.363], [6.231, 8.308, 0.0], [6.231, 4.154, 0.0], [2.077, 0.0, 0.0], [2.077, 4.154, 0.0], [6.231, 6.231, 1.597], [6.231, 2.077, 1.597], [2.077, 6.231, 1.597], [2.077, 2.077, 1.597], [0.0, 6.231, 3.195], [8.308, 2.077, 3.195], [4.154, 6.231, 3.195], [4.154, 2.077, 3.195], [0.0, 0.0, 4.557], [8.308, 4.154, 4.557], [4.154, 0.0, 4.557], [4.154, 4.154, 4.557], [6.23, 8.323, 5.972], [6.231, 4.166, 5.859], [2.082, 0.024, 5.91], [2.088, 4.152, 5.937], [6.245, 6.161, 7.516], [6.307, 2.18, 7.52], [2.182, 6.272, 7.51], [2.049, 2.064, 7.56], [8.382, 6.196, 9.034], [8.307, 2.139, 9.261], [4.193, 2.249, 9.083], [4.225, 6.25, 9.27], [7.235, 8.208, 10.282], [3.935, 8.481, 10.41], [0.632, 4.271, 10.487], [3.324, 4.161, 10.526], [1.571, 0.027, 11.083], [7.658, 5.151, 12.632], [5.968, 0.196, 12.624], [2.639, 6.782, 12.901], [4.361, 3.492, 12.722], [1.019, 1.834, 12.854], [5.171, 5.986, 13.248], [1.846, 4.3, 13.235], [3.47, 1.009, 13.308], [6.837, 2.668, 13.272], [0.151, 7.624, 13.362], [5.991, 0.179, 15.456], [7.66, 5.142, 15.457], [2.679, 6.828, 15.56], [4.332, 3.515, 15.484], [0.99, 1.825, 15.538], [5.175, 5.993, 16.078], [6.816, 2.67, 16.083], [3.504, 1.02, 16.104], [1.844, 4.326, 16.099], [0.175, 7.642, 16.129], [6.83, 6.818, 17.672], [1.842, 0.182, 17.702], [0.178, 3.506, 17.676], [5.166, 1.845, 17.674], [3.514, 5.157, 17.68], [7.654, 1.01, 18.336], [2.677, 2.675, 18.353], [1.019, 5.992, 18.344], [6.001, 4.332, 18.336], [4.342, 7.659, 18.334], [6.838, 6.832, 20.468], [1.848, 0.189, 20.48], [0.196, 3.504, 20.466], [5.168, 1.85, 20.469], [3.519, 5.161, 20.475], [7.664, 1.028, 21.115], [2.683, 2.677, 21.159], [1.025, 5.982, 21.124], [6.011, 4.331, 21.126], [4.337, 7.675, 21.124]]}}], "notes_on_the_results": {"notes": ["in cell 1 the two interfaces together are rich in the semiconductor's anions, as the search could choose among a face's endings and add atoms; a real contact with fewer to draw on could have another barrier", "at electron barriers under 0.17 eV the Fermi level is inside r²SCAN's own conduction band, whose electrons may hold the barrier up", "in its cell the two crystals have mixed, so the interface isn't abrupt: the barrier there is that of the mixed layer found, and not of the contact's own crystal and face, and the interface energy includes the heat of that reaction, as far as this thin cell and short search let it go", "the search could add or remove atoms at the chemical potentials given, as if from a reservoir, and the interface energy includes what that gained; had the two crystals been their only source, with pure elements left over or the alloy's proportions shifted, the same cells would give 0.76 J/m², or less if those elements reacted in turn", "along (001) this ordered alloy is a stack of pure planes, and the search tried only three of each face's four endings, so which parent compound's layer meets the contact, and a surplus of up to a plane, may come from that limit or from only a slight preference", "the calculated gap is 0.2 to 0.4 eV narrower than the measured one"]}, "run_times": ["structure search with the learned potential PET-MAD, 5 runs (122 to 178 atoms): 420 to 1,124 s each on 16 vCPUs (AMD EPYC, Intel Xeon).", "r²SCAN relaxation in our DFT code (122 atoms): 217 s on 16 vCPUs (Intel Xeon).", "r²SCAN single point in our DFT code (122 atoms): 758 s on 16 vCPUs (Intel Xeon)."]}